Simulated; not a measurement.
{"formula": "C14H8Cl2", "space_group": "P-1", "property": "effective masses", "method": {"name": "r²SCAN+rVV10 without spin–orbit coupling or phonons, as the bare bands' conductivity masses, averaged over each edge's carriers at 300 K", "program": "The DFT code and BoltzTraP2 26.3.1"}, "notes": ["A carrier's mass is the harmonic mean over directions.", "The distance to the next band is the least at one k-point, among the states within 0.1 eV of the edge.", "A density-of-states mass gives the effective density of states at 300 K, and can lie under the conductivity mass where a band isn't parabolic.", "Coordinates of k are in the reciprocal axes of the conventional cell."], "caution": "Some of these results are doubtful; see the notes after them.", "values": {"electron_mass_mₑ": 2.8, "electron_masses_by_direction_mₑ": {"at 16° from the normal to the bc plane": 1.7, "at 8° from [1−11]": 3.1, "at 29° from [011]": 7.7}, "electron_density_of_states_mass_mₑ": 2.4, "effective_density_of_conduction_states_at_300_K_per_cm3": 9.5e+19, "conduction_bottom_at": "Γ", "distance_to_the_next_conduction_band_eV": 0.05, "hole_mass_mₑ": 3.9, "hole_masses_by_direction_mₑ": {"at 27° from the normal to the bc plane": 2.3, "at 5° from [1−10]": 4.1, "at 4° from the normal to the ab plane": 14}, "hole_density_of_states_mass_mₑ": 3.2, "effective_density_of_valence_states_at_300_K_per_cm3": 1.5e+20, "valence_top_at": "zone-boundary point k = (0, 0.5, −0.5)", "distance_to_the_next_valence_band_eV": 0.02}, "structure": {"cell": {"a": 3.78, "b": 8.586, "c": 16.255, "alpha": 105.49, "beta": 90.56, "gamma": 100.13}, "sites": [["C", "2i", 0.0341, 0.3473, 0.4473], ["C", "2i", 0.034, 0.7186, 0.0236], ["C", "2i", 0.047, 0.2907, 0.8959], ["C", "2i", 0.0987, 0.8393, 0.1762], ["C", "2i", 0.125, 0.646, 0.4747], ["C", "2i", 0.1609, 0.4875, 0.4201], ["C", "2i", 0.2527, 0.7879, 0.4468], ["C", "2i", 0.2664, 0.8578, 0.0103], ["C", "2i", 0.3225, 0.4806, 0.3411], ["C", "2i", 0.3241, 0.9753, 0.1665], ["C", "2i", 0.3569, 0.872, 0.929], ["C", "2i", 0.4054, 0.7755, 0.3701], ["C", "2i", 0.4155, 0.9904, 0.084], ["C", "2i", 0.4389, 0.6201, 0.3164], ["H", "2i", 0.03, 0.8309, 0.2396], ["H", "2i", 0.0816, 0.3802, 0.0316], ["H", "2i", 0.2276, 0.3977, 0.8876], ["H", "2i", 0.2254, 0.907, 0.4875], ["H", "2i", 0.353, 0.3622, 0.3003], ["H", "2i", 0.4372, 0.0742, 0.2218], ["H", "2i", 0.4401, 0.389, 0.7446], ["H", "2i", 0.5032, 0.8859, 0.3506], ["Cl", "2i", 0.076, 0.1565, 0.3811], ["Cl", "2i", 0.1768, 0.7122, 0.8403]], "relaxed_in": "r²SCAN+rVV10", "starting_structure": "a measured one from the Crystallography Open Database"}, "ground_state": {"method": "r²SCAN+rVV10", "program": "dft", "energy_above_hull_meV_per_atom": 172, "magnetic_order": "none"}, "notes_on_the_results": {"notes": ["The remaining notes are on the crystal's structure and ground state.", "Its volume ends 6% smaller than in the measured structure from which it began. The calculation leaves out thermal and zero-point expansion.", "In our tests on crystals of molecules, so narrow a gap in r²SCAN+rVV10 was typically 25 to 40% narrower than HSE06's, which may itself be too narrow."], "on_the_method": {"known_error": "We have no test on crystals of molecules or on bands as narrow as its holes', whose masses depend strongly on the functional, and whose real carriers often hop as small polarons."}}, "run_times": {"this_property": ["r²SCAN+rVV10 single point with band energies, 4 runs (48 atoms, 24 k-points): from 10 s (bands at 68 k-points) to 43 s (bands at 320 k-points) on 16 vCPUs, summing to 99 s.", "BoltzTraP2, band interpolation and Boltzmann transport (48 atoms, 4 bands, 201 irreducible k-points): 3 s on 4 vCPUs (AMD EPYC).", "Together these used 27 vCPU-minutes."]}}